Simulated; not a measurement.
{"formula": "GaAlSb2", "space_group": "P-4m2", "property": "a dopant's or impurity's charge states, levels and formation energy", "of": {"defect": "Ir on Al's site"}, "series": ["Guests on Al's site in GaAlSb2 (P-4m2)", "Ir on Al's site in different crystals"], "results": {"r²SCAN+rVV10": {"method": {"name": "r²SCAN+rVV10 supercell at one k-point, searched from several starting structures in PBEsol, corrected for its size, and set against HSE06's band edges, with the energies of the states that are stable or nearly so from a larger supercell of 96 atoms at four k-points", "program": "VASP 6.6.1 for the supercells and the alignment of the band edges, and our DFT code for the host's permittivities, gap in HSE06 and competing phases, with our own scripts for the search, the relaxations and the size correction", "known_error": "As it's run here, against 33 measured levels of 4d and 5d metals on a site (21 in Si or Ge), this method was 0.18 eV off on average, or 14% of the gap (35% at worst), and mostly too high, where guessing mid-gap is 26% off. Any that it didn't find in the gap (5) count as at its edge. That passed our mark. The tests of the method as it's run here weren't blind: the calculation, and our rules for which values count, were refined after results on those cases had been seen, though nothing was fitted to them. Formation energies were checked only for 8 interstitial 3d metals in Si, and were 0.43 eV (16%) from measured ones on average, and mostly too low.", "formation_energies": "They are VASP's, all raised by 0.13 eV, which is our DFT code's difference from it on single points at a charge of 0, each with its own elements. That is because VASP's PAW files here are lighter."}, "values": {"host_band_gap_in_HSE06_eV": 1.09, "stable_charges": [1, 0, -1], "transition_levels": [{"charges": "+1/0", "above_valence_band_eV": 0.47, "below_conduction_band_eV": 0.62}, {"charges": "0/-1", "above_valence_band_eV": 0.79, "below_conduction_band_eV": 0.31}], "formation_energy_with_fermi_level_at_valence_band_top_eV": {"+2": 3.03, "+1": 2.87, "0": 3.35, "-1": 4.13, "-2": 5.25, "-3": 6.9}, "formation_energy_with_fermi_level_in_mid_gap_eV": 3.35, "growth_for_these_energies": {"favours_the_defect": "most", "chemical_potentials_from_elements_at_0_K_eV": {"Ir": -1.59, "Al": -0.48}, "in_equilibrium_with": ["elemental Sb", "solid AlSb from the Materials Project", "solid IrAl₂ (structure by analogy)"]}, "unpaired_electrons": {"+1": 1, "0": null, "-1": null}, "capture_of_a_carrier": {"check_of_the_relaxation_energy": {"method": "r²SCAN+rVV10 in VASP, on its own structures, corrected for each cell's size", "in_the_first_supercell_at_one_k_point_eV": 0.18, "in_96_atoms_with_four_k_points_eV": 0.08, "note": "If the defect's level is nearly degenerate, those four can hide a real Jahn–Teller distortion, and that cell's value may itself be too low."}, "doubt": "In r²SCAN+rVV10 a larger supercell with four k-points makes the relaxation energy 56% lower. If the defect's level is nearly degenerate, those four can hide a real Jahn–Teller distortion, and that cell's value may itself be too low. Neither cell's value is known to be right. This capture's own is the first cell's, so it and the distance, Huang–Rhys factor, barrier and emission that go with it can't be trusted. The zero-phonon line doesn't depend on it.", "charge_before": 1, "captures": "electron", "zero_phonon_line_eV": 0.62, "relaxation_energy_eV": 0.19, "mean_phonon_energy_meV": 15, "huang_rhys_factor": null, "classical_barrier_to_nonradiative_capture_eV": null, "emission_peak_if_radiative_eV": null, "emission_width_at_300_K_eV": null}}, "bader_charges": {"method": "Bader's partition of r²SCAN+rVV10's density in our DFT code, on VASP's structures and spins, in units of e. They are usually much smaller than formal charges.", "by_the_cell's_charge": {"+1": {"guest": -0.68, "atom_that_it_replaces": 1.84, "nearest_neighbours": [{"element": "Sb", "count": 4, "mean_charge": -0.37, "in_the_perfect_crystal": -1.12}]}, "0": {"guest": -0.72, "atom_that_it_replaces": 1.84, "nearest_neighbours": [{"element": "Sb", "count": 4, "mean_charge": -0.41, "in_the_perfect_crystal": -1.12}]}, "−1": {"guest": -0.78, "atom_that_it_replaces": 1.84, "nearest_neighbours": [{"element": "Sb", "count": 4, "mean_charge": -0.45, "in_the_perfect_crystal": -1.12}]}}}, "second_code": {"method": "Our DFT code repeated the stable states in r²SCAN+rVV10 as single points on VASP's structures and spins, with its own PAW files and its own energies of the elements. It then searched each for a lower electronic state, with the spin free and the atoms held. The structures, the band edges, any change in a larger supercell and any hydrogen-like estimate are taken from the first calculation, so those aren't checked.", "levels_above_valence_band": {"(+1/0)": {"VASP_eV": 0.47, "dft_eV": 0.48, "difference_as_percent_of_the_gap": 0.9}, "(0/−1)": {"VASP_eV": 0.79, "dft_eV": 0.79, "difference_as_percent_of_the_gap": 0.3}}, "formation_energy_from_the_elements_in_mid_gap": {"VASP_eV": 2.1, "dft_eV": 2.23, "difference_as_percent": 6.2}, "search_by_charge": {"+1": "It found no state more than 0.05 eV lower.", "0": "It found no state more than 0.05 eV lower.", "−1": "It found no state more than 0.05 eV lower."}}, "g0w0": {"method": "Our DFT code ran G₀W₀ from r²SCAN, without spin–orbit coupling, on the host's own cell, with a k-mesh of 5×5×3, and on the defect's closed shells, with the supercell's 48 sites and one k-point. A closed shell's quasiparticle gives the level with the atoms held, and our own code corrects that for the cell's size, taking its charge as a point. VASP's energy of the relaxation that follows is added where an electron leaves, and subtracted where one arrives. A level that takes several electrons at once is the mean of its steps. These levels weren't converged in the cell's size or checked against measurements, and a d or f level can depend strongly on the functional from which G₀W₀ starts.", "host's_gap_eV": 1.2, "levels": {"(+1/0)": {"r²SCAN+rVV10's_level_as_percent_of_HSE06's_gap": 43, "G₀W₀'s_level_above_its_valence_band_eV": 0.48, "as_percent_of_its_gap": 40, "steps": [{"from_charge": 0, "to_charge": 1, "G₀W₀'s_level_with_the_atoms_held_eV": 0.21, "r²SCAN+rVV10's_relaxation_energy_eV": 0.19, "change_in_a_larger_supercell_eV": 0.08}]}, "(0/−1)": {"r²SCAN+rVV10's_level_as_percent_of_HSE06's_gap": 72, "G₀W₀'s_level_above_its_valence_band_eV": 0.83, "as_percent_of_its_gap": 69, "steps": [{"from_charge": 0, "to_charge": -1, "G₀W₀'s_level_with_the_atoms_held_eV": 1.06, "r²SCAN+rVV10's_relaxation_energy_eV": 0.11, "change_in_a_larger_supercell_eV": -0.11}]}}}}, "HSE06": {"method": {"name": "HSE06 supercell at one k-point, with the atoms relaxed from where r²SCAN+rVV10 left them after a search in PBEsol, and corrected for its size, with r²SCAN+rVV10's changes of energy in a larger supercell of 96 atoms at four k-points", "program": "Our DFT code, after the semilocal runs in VASP 6.6.1, with our own scripts for the search, the relaxations and the size correction", "known_error": "As it's run here, against 33 measured levels of 4d and 5d metals on a site (21 in Si or Ge), this method was 0.12 eV off on average, or 10% of the gap (32% at worst), and mostly too high, where guessing mid-gap is 26% off. Any that it didn't find in the gap (6) count as at its edge. That passed our mark. The tests of the method as it's run here weren't blind: the calculation, and our rules for which values count, were refined after results on those cases had been seen, though nothing was fitted to them."}, "values": {"host_band_gap_eV": 1.09, "stable_charges": [1, 0, -1, -2], "transition_levels": [{"charges": "+1/0", "above_valence_band_eV": 0.33, "below_conduction_band_eV": 0.77}, {"charges": "0/-1", "above_valence_band_eV": 0.73, "below_conduction_band_eV": 0.37}, {"charges": "-1/-2", "above_valence_band_eV": 1.05, "below_conduction_band_eV": 0.04}], "capture_of_a_carrier": {"check_of_the_relaxation_energy": {"method": "r²SCAN+rVV10 in VASP, on its own structures, corrected for each cell's size", "in_the_first_supercell_at_one_k_point_eV": 0.1, "in_96_atoms_with_four_k_points_eV": 0.1}, "charge_before": -1, "captures": "hole", "zero_phonon_line_eV": 0.73, "relaxation_energy_eV": 0.12, "mean_phonon_energy_meV": 17, "huang_rhys_factor": 7.3, "classical_barrier_to_nonradiative_capture_eV": 0.73, "emission_peak_if_radiative_eV": 0.6, "emission_width_at_300_K_eV": 0.19}}}, "DD-RSH-CAM": {"method": {"name": "DD-RSH-CAM supercell at one k-point, with the atoms relaxed from where r²SCAN+rVV10 left them after a search in PBEsol, and corrected for its size, with r²SCAN+rVV10's changes of energy in a larger supercell of 96 atoms at four k-points", "program": "Our DFT code, after the semilocal runs in VASP 6.6.1, with our own scripts for the search, the relaxations and the size correction", "known_error": "As it's run here, against 31 measured levels of 4d and 5d metals on a site (21 in Si or Ge), this method was 0.17 eV off on average, or 13% of the gap (32% at worst), and mostly too high, where guessing mid-gap is 25% off. Any that it didn't find in the gap (6) count as at its edge. That passed our mark. It gave no value for 2 more. The tests of the method as it's run here weren't blind: the calculation, and our rules for which values count, were refined after results on those cases had been seen, though nothing was fitted to them."}, "values": {"host_band_gap_eV": 1.16, "stable_charges": [1, 0, -1, -2], "transition_levels": [{"charges": "+1/0", "above_valence_band_eV": 0.32, "below_conduction_band_eV": 0.84}, {"charges": "0/-1", "above_valence_band_eV": 0.75, "below_conduction_band_eV": 0.41}, {"charges": "-1/-2", "above_valence_band_eV": 1.05, "below_conduction_band_eV": 0.12}], "capture_of_a_carrier": {"check_of_the_relaxation_energy": {"method": "r²SCAN+rVV10 in VASP, on its own structures, corrected for each cell's size", "in_the_first_supercell_at_one_k_point_eV": 0.1, "in_96_atoms_with_four_k_points_eV": 0.1}, "charge_before": -1, "captures": "hole", "zero_phonon_line_eV": 0.75, "relaxation_energy_eV": 0.14, "mean_phonon_energy_meV": 17, "huang_rhys_factor": 8.1, "classical_barrier_to_nonradiative_capture_eV": 0.7, "emission_peak_if_radiative_eV": 0.62, "emission_width_at_300_K_eV": 0.2}}}}, "agreement": "The functionals r²SCAN+rVV10, HSE06 and DD-RSH-CAM agree that this defect can turn positive (a donor level) or negative (an acceptor level), but not on its charges: in r²SCAN+rVV10 it is stable at a charge of +1, 0 and −1; in HSE06 and DD-RSH-CAM at +1, 0, −1 and −2. A level counts here however deep it is, and needn't dope the crystal. Of the levels that can be compared, (+1/0) differs most: r²SCAN+rVV10, HSE06 and DD-RSH-CAM put it 43%, 30% and 28% of the way up their gaps, and differ by 15% of the gap. These results aren't independent: the hybrids start from r²SCAN+rVV10's structures and spins, or from each other's, and try no other charge, and r²SCAN+rVV10 takes HSE06's band edges.", "formation_energy_from_the_elements_in_mid_gap": {"about": "The guest comes from its element at 0 K, and any atom that it replaces returns to its own, so no compound limits their chemical potentials. The Fermi level is in the middle of HSE06's gap, and each method has its own lowest charge there. The elements have r²SCAN's structures and magnetic orders in each method, but for weak moments and moves worth under 0.05 eV, and any change that r²SCAN found in a larger supercell is added in each. Unless it's noted otherwise, the r²SCAN and rev-vdW-DF2 values are VASP's, shifted by our DFT code's difference from it on single points in r²SCAN. The HSE06 value comes from the same code and supercells as its levels, with no dispersion forces. The rev-vdW-DF2 value comes from single points in VASP on r²SCAN's structures and spins, at each charge within 0.5 eV of the lowest in r²SCAN. HSE06's and rev-vdW-DF2's formation energies haven't been checked against measurements. HSE06's value rests on elemental Ir, and a hybrid is poorly suited to a metal with partly filled d bands.", "r²SCAN+rVV10": {"program": "VASP, shifted towards our DFT code", "charge": 0, "energy_eV": 2.23}, "HSE06": {"program": "our DFT code", "charge": 0, "energy_eV": 2.1, "by_charge_with_fermi_level_at_valence_band_top_eV": {"+1": 1.78, "0": 2.1, "−1": 2.83, "−2": 3.88}}, "rev-vdW-DF2": {"program": "VASP, shifted towards our DFT code", "charge": 0, "energy_eV": 2.07}, "agreement": {"on_the_sign": "they agree", "spread_eV": 0.16, "spread_as_percent_of_the_mean_size": 8}}, "explaining_quantities": {"about": "These are for the first supercell, and the charges that came out stable, except those whose energy is only an estimate. Each functional relaxes from the last one's structure, and stops once it's predicted to gain under 8 meV more (16 in r²SCAN, after its first step), so distances may be a few hundredths of an Å off its own minimum, or still the last one's. One k-point can split bonds that should be equal, by as much as 6% for a soft centre in a narrow gap, and so a splitting of that size doesn't show a real distortion. A guest's move off its site may be false too. Orbitals are Kohn–Sham ones at the supercell's one k-point, which misses the band edges, and count from that functional's own valence-band top with no correction for the cell's charge, so they aren't transition levels. The nearest atoms needn't all be bonded.", "host_band_edges_on_r²SCAN+rVV10's_structure_with_the_mean_potentials_aligned": {"r²SCAN+rVV10": {"valence_band_top_eV": 0.0, "conduction_band_bottom_eV": 0.73}, "HSE06": {"valence_band_top_eV": -0.23, "conduction_band_bottom_eV": 0.86}}, "host_static_permittivity_in_r²SCAN_principal_values": [13.6, 13.6, 13.6], "r²SCAN+rVV10": {"moments_and_shares": "within VASP's atomic spheres", "nearest_atoms_of_the_replaced_atom_Å": {"Sb": [2.66, 2.66, 2.66, 2.66]}, "by_charge": {"+1": {"nearest_atoms_Å": {"Sb": [2.55, 2.55, 2.56, 2.57]}, "guest_off_its_site_Å": 0.03, "largest_move_of_a_host_atom_Å": 0.14, "the_cell's_moment_μB": 1, "moment_on_the_guest_μB": 0.35, "highest_filled_orbital": {"eV": -0.02, "percent_on_the_guest": 39}, "lowest_empty_orbital": {"eV": 0.43, "percent_on_the_guest": 47}}, "0": {"is_settled": false, "nearest_atoms_Å": {"Sb": [2.55, 2.55, 2.55, 2.56]}, "guest_off_its_site_Å": 0.21, "largest_move_of_a_host_atom_Å": 0.24, "the_cell's_moment_μB": 0, "highest_filled_orbital": {"eV": 0.09, "percent_on_the_guest": 43}, "lowest_empty_orbital": {"eV": 0.68, "percent_on_the_guest": 42}}, "-1": {"is_settled": false, "nearest_atoms_Å": {"Sb": [2.54, 2.55, 2.55, 2.55]}, "guest_off_its_site_Å": 0.17, "largest_move_of_a_host_atom_Å": 0.24, "the_cell's_moment_μB": 1, "moment_on_the_guest_μB": 0.38, "highest_filled_orbital": {"eV": 0.47, "percent_on_the_guest": 41}, "lowest_empty_orbital": {"eV": 0.8, "percent_on_the_guest": 40}}}}, "HSE06": {"moments_and_shares": "Hirshfeld's and Voronoi's, in our DFT code", "nearest_atoms_of_the_replaced_atom_Å": {"Sb": [2.65, 2.65, 2.66, 2.66]}, "by_charge": {"+1": {"nearest_atoms_Å": {"Sb": [2.55, 2.55, 2.55, 2.56]}, "guest_off_its_site_Å": 0.04, "largest_move_of_a_host_atom_Å": 0.14, "the_cell's_moment_μB": 1, "moment_on_the_guest_μB": 0.42, "highest_filled_orbital": {"eV": -0.09, "percent_on_the_guest": 23}, "lowest_empty_orbital": {"eV": 0.74, "percent_on_the_guest": 27}}, "0": {"nearest_atoms_Å": {"Sb": [2.54, 2.54, 2.54, 2.55]}, "guest_off_its_site_Å": 0.24, "largest_move_of_a_host_atom_Å": 0.26, "the_cell's_moment_μB": 0, "highest_filled_orbital": {"eV": -0.03, "percent_on_the_guest": 24}, "lowest_empty_orbital": {"eV": 1.03, "percent_on_the_guest": 29}}, "-1": {"nearest_atoms_Å": {"Sb": [2.53, 2.55, 2.55, 2.55]}, "guest_off_its_site_Å": 0.19, "largest_move_of_a_host_atom_Å": 0.25, "the_cell's_moment_μB": 1, "moment_on_the_guest_μB": 0.47, "highest_filled_orbital": {"eV": 0.45, "percent_on_the_guest": 25}, "lowest_empty_orbital": {"eV": 1.14, "percent_on_the_guest": 28}}, "-2": {"nearest_atoms_Å": {"Sb": [2.55, 2.55, 2.55, 2.55]}, "guest_off_its_site_Å": 0.17, "largest_move_of_a_host_atom_Å": 0.2, "the_cell's_moment_μB": 2, "moment_on_the_guest_μB": 0.91, "highest_filled_orbital": {"eV": 0.63, "percent_on_the_guest": 24}, "lowest_empty_orbital": {"eV": 1.5, "percent_on_the_guest": 33}}}}, "DD-RSH-CAM": {"moments_and_shares": "Hirshfeld's and Voronoi's, in our DFT code", "nearest_atoms_of_the_replaced_atom_Å": {"Sb": [2.65, 2.65, 2.65, 2.65]}, "by_charge": {"+1": {"nearest_atoms_Å": {"Sb": [2.54, 2.54, 2.54, 2.55]}, "guest_off_its_site_Å": 0.03, "largest_move_of_a_host_atom_Å": 0.15, "the_cell's_moment_μB": 1, "moment_on_the_guest_μB": 0.45, "highest_filled_orbital": {"eV": -0.1, "percent_on_the_guest": 21}, "lowest_empty_orbital": {"eV": 0.79, "percent_on_the_guest": 25}}, "0": {"nearest_atoms_Å": {"Sb": [2.53, 2.53, 2.54, 2.54]}, "guest_off_its_site_Å": 0.25, "largest_move_of_a_host_atom_Å": 0.27, "the_cell's_moment_μB": 0, "highest_filled_orbital": {"eV": -0.08, "percent_on_the_guest": 22}, "lowest_empty_orbital": {"eV": 1.09, "percent_on_the_guest": 28}}, "-1": {"nearest_atoms_Å": {"Sb": [2.53, 2.54, 2.55, 2.55]}, "guest_off_its_site_Å": 0.2, "largest_move_of_a_host_atom_Å": 0.26, "the_cell's_moment_μB": 1, "moment_on_the_guest_μB": 0.51, "highest_filled_orbital": {"eV": 0.43, "percent_on_the_guest": 24}, "lowest_empty_orbital": {"eV": 1.17, "percent_on_the_guest": 26}}, "-2": {"nearest_atoms_Å": {"Sb": [2.54, 2.54, 2.55, 2.55]}, "guest_off_its_site_Å": 0.18, "largest_move_of_a_host_atom_Å": 0.21, "the_cell's_moment_μB": 2, "moment_on_the_guest_μB": 0.98, "highest_filled_orbital": {"eV": 0.6, "percent_on_the_guest": 21}, "lowest_empty_orbital": {"eV": 1.59, "percent_on_the_guest": 32}}}}}, "structure": {"host": {"relaxed_in": "r²SCAN+rVV10", "relaxed_by": "our DFT code", "cell": {"a": 4.338, "c": 6.129}, "sites": [["Ga", "1a", 0, 0, 0], ["Al", "1c", 0.5, 0.5, 0.5], ["Sb", "2g", 0, 0.5, 0.2487]], "starting_structure": "an ordered model of a disordered alloy, made by putting other elements into a structure from the Materials Project or the Crystallography Open Database and relaxing it with the learned potential PET-OMat"}, "defect_in_r²SCAN+rVV10": {"supercell_vectors_Å": [[-4.338, -8.677, -6.129], [4.338, -8.677, 6.129], [-8.677, 4.338, 6.129]], "the_16_nearest_atoms_from_the_guest_by_charge_Å": {"+1": [["Sb", -2.15, 0.02, -1.38], ["Sb", 2.15, 0.0, -1.38], ["Sb", -0.03, 2.09, 1.48], ["Sb", -0.01, -2.1, 1.47], ["Ga", 2.13, -2.16, -2.99], ["Ga", 2.16, 2.17, -2.98], ["Ga", -2.16, -2.15, -3.01], ["Ga", 2.15, 2.13, 3.03], ["Ga", -2.15, 2.18, -3.01], ["Ga", 2.15, -2.15, 3.04], ["Ga", -2.18, -2.14, 3.05], ["Ga", -2.18, 2.15, 3.06], ["Al", 0.0, -4.36, -0.03], ["Al", -0.02, 4.37, -0.01], ["Al", -4.41, 0.02, 0.06], ["Al", 4.41, -0.02, 0.05]], "0, not settled": [["Sb", 2.29, 0.0, -1.13], ["Sb", -2.27, 0.01, -1.16], ["Sb", -0.01, 2.0, 1.58], ["Sb", 0.02, -2.01, 1.58], ["Ga", 2.16, -2.13, -2.76], ["Ga", 2.18, 2.14, -2.76], ["Ga", -2.17, -2.13, -2.81], ["Ga", -2.17, 2.15, -2.8], ["Al", 0.03, -4.32, 0.15], ["Al", -0.04, 4.34, 0.17], ["Ga", 2.14, 2.12, 3.17], ["Ga", -2.13, -2.13, 3.19], ["Ga", -2.13, 2.13, 3.19], ["Ga", 2.15, -2.13, 3.19], ["Al", -4.51, 0.03, 0.24], ["Al", 4.55, -0.01, 0.21]], "-1, not settled": [["Sb", 0.01, 1.97, 1.6], ["Sb", 0.04, -1.95, 1.63], ["Sb", -2.21, 0.03, -1.27], ["Sb", 2.24, 0.03, -1.23], ["Ga", 2.2, -2.11, -2.83], ["Ga", -2.16, -2.12, -2.86], ["Ga", 2.22, 2.14, -2.84], ["Ga", -2.18, 2.15, -2.87], ["Al", 0.03, -4.24, 0.16], ["Al", -0.01, 4.27, 0.16], ["Ga", -2.11, 2.15, 3.19], ["Ga", -2.1, -2.15, 3.2], ["Ga", 2.15, 2.16, 3.18], ["Al", -4.41, 0.02, 0.17], ["Ga", 2.15, -2.15, 3.21], ["Al", 4.47, 0.01, 0.16]]}}}, "notes": {"on all the methods": ["Charges from +2 to −4 were calculated, in a supercell of 48 atoms whose images lie 11.5 Å apart. There, at one mean-value k-point, away from Γ, VASP relaxed 54 defect structures with PBEsol, and then, with r²SCAN+rVV10, the best at each charge that the defect held. A relaxation stops, often at its first step in the second functional, once it is predicted to gain under 4 meV more in the first or 8 meV in the second (16 after its first step), and that gain is counted. One that runs out of steps may have up to 50 meV left. The size correction (after Kumagai and Oba) uses a static permittivity of 13.6. Of the structures in PBEsol, 28 began from random distortions, at charges of +2, +1, 0, −1 and −2. Where PBEsol left other forms near the best there, the lowest few were relaxed in r²SCAN+rVV10 too. That stage found no clearly lower state that is counted. Since the first supercell's size can decide between close structures, one more of them, at a charge of −1, was relaxed in r²SCAN+rVV10 in a larger one too. No clearly lower state came of that.", "An electron that might trap itself beside it wasn't sought.", "Only the nearest neighbours are listed, so longer bonds may be left out.", "Every value leaves out spin–orbit coupling, which in r²SCAN+rVV10 narrows the host's gap by 0.21 eV (28%). It is strong in the 5d shell of Ir, so any level or spin that involves that shell is less sure.", "The host was relaxed with its symmetry kept. On a coarser k-mesh that both codes took, VASP's gap with the supercell's PAW files differs from our DFT code's in HSE06 by +0.032 eV (+2.9%), and in DD-RSH-CAM by +0.132 eV (+11.2%). The conduction-band bottom is set by our DFT code's gap, so depths below it from VASP's cells would change by as much against VASP's own.", "DD-RSH-CAM's share of exact exchange comes from the electronic permittivity in r²SCAN, and wasn't made self-consistent. Fitted to the screening in the random-phase approximation on r²SCAN's bands, its inverse range is 1.15 Å⁻¹.", "The search can still miss a lower structure. In 91 settled defects of a random sample, twelve further random starting structures at each charge that they held lowered the least energy at some Fermi level by over 0.1 eV in 11, in r²SCAN's first supercell. The median of those falls was 0.4 eV (17% of the gap), and the largest 1.9 eV. Counting unstable charges too, 27 of 424 states fell by over 0.1 eV. This record's values include no such further random structures.", "To scale any error here, 0.1 eV is 9.1% of this crystal's gap in HSE06. The tests and other runs of ours that the methods' notes cite mostly used earlier builds of the programs."], "on r²SCAN+rVV10": ["Aligned by the mean electrostatic potential, HSE06's valence-band top lies 0.23 eV below r²SCAN+rVV10's, and its conduction-band bottom 0.13 eV above r²SCAN+rVV10's, whose gap is 0.73 eV with the supercell's settings. Unless it is said below, a deep level stays put while those edges move, so its depth changes by that edge's shift.", "With r²SCAN+rVV10, VASP also relaxed the states that are stable or nearly so in a larger supercell, of 96 atoms whose images lie 15.0 Å apart, and corrected them likewise. That changed their energies by +0.20 eV at +1, +0.29 eV at 0, +0.17 eV at −1 and +0.04 eV at −2. In that cell they and the perfect crystal were last relaxed with four k-points in place of one, which by itself changed their energies by up to 0.15 eV. The results include those changes, while the structures and the relaxation that follows a capture are the first cell's. Any other charge takes the change of the nearest one that was repeated. Counting from the valence-band top, the first cell alone gave (+1/0) at 0.39 eV; (0/−1) at 0.90 eV. A still larger cell might move (0/−1) and the formation energy by up to as much again, either way.", "Where one more hole or electron leaves the structure and the other spins much as they were, the number of such carriers that are taken to move with their band edge grows by at most one, and beyond the stable charges it doesn't fall. ", "At a charge of 0, it has 4 Sb at 2.55 Å, where Al had 4 Sb at 2.66 Å. At a charge of −1, with one unpaired electron and 61% of the atoms' spin on one Ir, it has 4 Sb at 2.55 Å, where Al had 4 Sb at 2.66 Å. At a charge of +1, with one unpaired electron and 56% of the atoms' spin on one Ir, it has 4 Sb at 2.56 Å, where Al had 4 Sb at 2.66 Å.", "These energies put the crystal 4 meV per atom above its competing phases of other formulas, which is within the functional's error, so it is taken as level with them, which narrows the chemical potentials' range or fixes them.", "At a charge of +1 the defect can capture an electron from the conduction-band bottom, which frees 0.62 eV. The atoms then move, by 4.5 amu^½ Å in mass-weighted distance, and give 0.19 eV to phonons. By the forces that set off that motion, the phonons' mean energy is 15 meV. Any error in HSE06's gap passes into these energies. This isn't the light of a transition within Ir's own d or f shells, which wasn't calculated. In our tests of an earlier version of this method in GaN, emission peaks were 0.15 to 0.9 eV too low, or 4 to 26% of its gap. In r²SCAN+rVV10 a larger supercell with four k-points makes the relaxation energy 56% lower. If the defect's level is nearly degenerate, those four can hide a real Jahn–Teller distortion, and that cell's value may itself be too low. Neither cell's value is known to be right. This capture's own is the first cell's, so it and the distance, Huang–Rhys factor, barrier and emission that go with it can't be trusted. The zero-phonon line doesn't depend on it.", "Where Ir has a partly filled d or f shell, its levels are less sure, since r²SCAN misplaces such a shell. The spin isn't settled, since in the first supercell, with two unpaired electrons the charge of 0 lies only about 0.06 eV higher than with none; and with three unpaired electrons the charge of −1 lies only about 0.05 eV higher than with one. No sure result came of the search for a distortion that traps a hole at a charge of 0, so a lower state at a charge of +1 may have been missed.", "With the Fermi level at the valence-band top, the formation energy is 8.96 eV at a charge of −4. By these runs that charge is never stable, and in a larger cell the defect may not keep it.", "At a charge of +2, where it isn't stable, the last carriers may be the band's own, which only so small a cell holds near the defect.", "The chemical potentials rest on energies at 0 K in r²SCAN+rVV10, by our DFT code, of the elements, the host and any competing phases, each relaxed within its symmetry and searched for lower magnetic states in small cells. Those phases were picked from lists of known and predicted crystals by earlier calculations and learned potentials' estimates, so one may have been missed. Unmeasured cells that seem to be only the host with a little of the guest weren't counted.", "The potentials depend on a compound of which our lists have no measured structure. If it isn't really so stable, the defect would usually cost less."], "on HSE06": ["Our DFT code then relaxed the perfect cell and ten of the defect's structures in HSE06, on the same lattice but without dispersion forces. The perfect cell's atoms moved by up to 0.01 Å, which gained 0.00 eV, and the defect's structures were given the same moves beforehand. The valence-band top and the gap of 1.09 eV are HSE06's by our DFT code for the crystal's own cell, whose atoms were relaxed likewise, but on a k-mesh and with its symmetry kept. That hardly changed the gap.", "At each structure's end our DFT code searched for a lower electronic state, with the net spin free. The atoms were held in that search, so it can miss a state that is lower only once they have moved. For the states that count it found none more than 0.03 eV lower.", "With r²SCAN+rVV10, VASP also relaxed the states that are stable or nearly so in a larger supercell, of 96 atoms whose images lie 15.0 Å apart, and corrected them likewise. That changed their energies by +0.20 eV at +1, +0.29 eV at 0, +0.17 eV at −1 and +0.04 eV at −2. In that cell they and the perfect crystal were last relaxed with four k-points in place of one, which by itself changed their energies by up to 0.15 eV. HSE06 wasn't run in that cell, and its energies at those charges are given the same changes. A still larger cell might move a level by up to as much again, either way. Any other charge takes the change of the nearest one that was repeated.", "As the Fermi level rises through the gap, the defect's charge goes from +1 to 0, then −1, then −2. (+1/0) lies 0.33 eV above the valence-band top and 0.77 eV below the conduction-band bottom. (0/−1) lies 0.73 eV above the valence-band top and 0.37 eV below the conduction-band bottom. (−1/−2) lies 1.05 eV above the valence-band top and 0.04 eV below the conduction-band bottom.", "Counting from the valence-band top, the study from r²SCAN+rVV10's energies, in the same gap, has (+1/0) at 0.47 eV; (0/−1) at 0.79 eV.", "At a charge of 0, it has 4 Sb at 2.54 Å, where Al had 4 Sb at 2.66 Å. At a charge of +1, with one unpaired electron and 42% of the atoms' spin on one Ir, it has 4 Sb at 2.55 Å, where Al had 4 Sb at 2.66 Å. At a charge of −1, with one unpaired electron and 46% of the atoms' spin on one Ir, it has 4 Sb at 2.55 Å, where Al had 4 Sb at 2.66 Å. At a charge of −2, with two unpaired electrons and 46% of the atoms' spin on one Ir, it has 4 Sb at 2.55 Å, where Al had 4 Sb at 2.66 Å.", "The defect's own relaxation in HSE06 gained 0.01 eV at +2, 0.00 eV at +1, 0.01 eV at 0, 0.01 eV at −1, 0.00 eV at −2, 0.01 eV at −3 and 0.01 eV at −4.", "At a charge of −1 the defect can capture a hole from the valence-band top, which frees 0.73 eV. The atoms then move, by 3.3 amu^½ Å in mass-weighted distance, and give 0.12 eV to phonons, so the emission peaks at 0.60 eV. By the forces that set off that motion, the phonons' mean energy is 17 meV, and so the Huang–Rhys factor is 7.3. That makes the band 0.11 eV wide at half its height in the cold, and 0.19 eV at 300 K. The two states' parabolas cross 0.73 eV up, which is the classical barrier to capture without light. Any error in HSE06's gap passes into these energies. Stiff modes rule the phonons' mean energy, so the Huang–Rhys factor is a lower bound. This isn't the light of a transition within Ir's own d or f shells, which wasn't calculated. This hybrid's light, as it's calculated here, wasn't checked against measurement.", "Where Ir has a partly filled d or f shell, its levels are less sure, since its starting structures and spins come from semilocal functionals, and a hybrid too can misplace such a shell. That near the conduction-band bottom, and at so high a charge, (−1/−2) may not lie in the gap at all, given the error of the correction for the cell's size. No sure result came of the search for a distortion that traps a hole at a charge of 0, so a lower state at a charge of +1 may have been missed."], "on DD-RSH-CAM": ["Our DFT code then relaxed the perfect cell and ten of the defect's structures in DD-RSH-CAM, on the same lattice but without dispersion forces. The perfect cell's atoms moved by up to 0.02 Å, which gained 0.02 eV, and the defect's structures were given the same moves beforehand. The valence-band top and the gap of 1.16 eV are DD-RSH-CAM's by our DFT code for the crystal's own cell, whose atoms were relaxed likewise, but on a k-mesh and with its symmetry kept. That narrowed the gap by 0.01 eV. DD-RSH-CAM's share of exact exchange falls from 100% at short range to 8% at long range, which is the inverse of the crystal's electronic permittivity, and is half way between at 0.4 Å.", "At each structure's end our DFT code searched for a lower electronic state, with the net spin free. The atoms were held in that search, so it can miss a state that is lower only once they have moved. For the states that count it found none more than 0.03 eV lower.", "With r²SCAN+rVV10, VASP also relaxed the states that are stable or nearly so in a larger supercell, of 96 atoms whose images lie 15.0 Å apart, and corrected them likewise. That changed their energies by +0.20 eV at +1, +0.29 eV at 0, +0.17 eV at −1 and +0.04 eV at −2. In that cell they and the perfect crystal were last relaxed with four k-points in place of one, which by itself changed their energies by up to 0.15 eV. DD-RSH-CAM wasn't run in that cell, and its energies at those charges are given the same changes. A still larger cell might move a level by up to as much again, either way. Any other charge takes the change of the nearest one that was repeated.", "As the Fermi level rises through the gap, the defect's charge goes from +1 to 0, then −1, then −2. (+1/0) lies 0.32 eV above the valence-band top and 0.84 eV below the conduction-band bottom. (0/−1) lies 0.75 eV above the valence-band top and 0.41 eV below the conduction-band bottom. (−1/−2) lies 1.05 eV above the valence-band top and 0.12 eV below the conduction-band bottom.", "Counting from the valence-band top, the study from r²SCAN+rVV10's energies, in HSE06's gap of 1.1 eV, has (+1/0) at 0.47 eV; (0/−1) at 0.79 eV. That puts (+1/0) 0.62 eV and (0/−1) 0.31 eV below HSE06's conduction-band bottom.", "At a charge of 0, it has 4 Sb at 2.54 Å, where Al had 4 Sb at 2.65 Å, and lies 0.3 Å off the site. At a charge of +1, with one unpaired electron and 44% of the atoms' spin on one Ir, it has 4 Sb at 2.54 Å, where Al had 4 Sb at 2.65 Å. At a charge of −1, with one unpaired electron and 50% of the atoms' spin on one Ir, it has 4 Sb at 2.54 Å, where Al had 4 Sb at 2.65 Å. At a charge of −2, with two unpaired electrons and 49% of the atoms' spin on one Ir, it has 4 Sb at 2.55 Å, where Al had 4 Sb at 2.65 Å.", "The defect's own relaxation in DD-RSH-CAM gained 0.01 eV at +2, 0.00 eV at +1, 0.01 eV at 0, 0.01 eV at −1, 0.01 eV at −2, 0.01 eV at −3 and 0.01 eV at −4.", "At a charge of −1 the defect can capture a hole from the valence-band top, which frees 0.75 eV. The atoms then move, by 3.5 amu^½ Å in mass-weighted distance, and give 0.14 eV to phonons, so the emission peaks at 0.62 eV. By the forces that set off that motion, the phonons' mean energy is 17 meV, and so the Huang–Rhys factor is 8.1. That makes the band 0.11 eV wide at half its height in the cold, and 0.20 eV at 300 K. The two states' parabolas cross 0.70 eV up, which is the classical barrier to capture without light. Any error in DD-RSH-CAM's gap passes into these energies. Stiff modes rule the phonons' mean energy, so the Huang–Rhys factor is a lower bound. This isn't the light of a transition within Ir's own d or f shells, which wasn't calculated. This hybrid's light, as it's calculated here, wasn't checked against measurement.", "Where Ir has a partly filled d or f shell, its levels are less sure, since its starting structures and spins come from semilocal functionals, and a hybrid too can misplace such a shell. That near the conduction-band bottom, and at so high a charge, (−1/−2) may not lie in the gap at all, given the error of the correction for the cell's size. No sure result came of the search for a distortion that traps a hole at a charge of 0, so a lower state at a charge of +1 may have been missed."]}, "run_times": ["HSE06 single point, with a search for lower states, in our DFT code, 2 runs (48 atoms): 109 to 322 s each on 8 vCPUs (AMD EPYC, Intel Xeon).", "HSE06 relaxation, with a search for lower states, in our DFT code, 11 runs (48 atoms): 96 to 1,162 s each on 8 vCPUs (AMD EPYC, Intel Xeon).", "HSE06 band edges of the host in our DFT code, 2 runs (4 atoms): 9 to 13 s each on 16 vCPUs (AMD EPYC, Intel Xeon).", "HSE06 relaxation of the host's own cell in our DFT code (4 atoms): 20 s on 8 vCPUs (Intel Xeon).", "DD-RSH-CAM single point, with a search for lower states, in our DFT code, 2 runs (48 atoms): 151 to 326 s each on 8 vCPUs (AMD EPYC, Intel Xeon).", "DD-RSH-CAM relaxation, with a search for lower states, in our DFT code, 11 runs (48 atoms): 146 to 1,834 s each on 8 vCPUs (AMD EPYC, Intel Xeon).", "DD-RSH-CAM band edges of the host in our DFT code, 2 runs (4 atoms): 12 s each on 16 vCPUs (AMD EPYC).", "DD-RSH-CAM relaxation of the host's own cell in our DFT code (4 atoms): 11 s on 8 vCPUs (AMD EPYC).", "HSE06 single point of a reference in our DFT code, 2 runs (1 atoms): 9 to 16 s each on 8 vCPUs (AMD EPYC).", "r²SCAN+rVV10 single point, with a search for lower states, in our DFT code, 4 runs (48 atoms): 72 to 294 s each on 8 vCPUs (AMD EPYC, Intel Xeon).", "r²SCAN+rVV10 single point of a reference in our DFT code, 2 runs (1 atoms): 10 to 13 s each on 8 vCPUs (Intel Xeon).", "G₀W₀ of the host in our DFT code (4 atoms): 17 s on 16 vCPUs (AMD EPYC).", "G₀W₀ of a doped supercell in our DFT code (48 atoms): 96 s on 16 vCPUs (AMD EPYC)."]}